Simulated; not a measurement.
{"material": "amorphous SiO₂/largely crystalline HfO₂ with an oxide layer of 75% Nd and 25% Sr", "family": "dipole layers between amorphous silica and largely crystalline hafnia", "design": {"dopant": "Nd", "codopant": "Sr", "share": 25}, "added_cations_1e14_per_cm2": {"Nd": 5.44, "Sr": 1.81}, "method": "Learned potentials made this structure. NEP89 quenched the two films, and PET-MAD relaxed them, and then, with every mass set to 25 u, melted the middle of the stack at 5000 K, held it at 3200 K for 4.5 ps, cooled it to 1400 K in 9 ps and then to 100 K, and relaxed it. r²SCAN in our DFT code at 500 eV (PAW, Γ point, dipole correction) then relaxed it for up to 12 steps, towards 0.12 eV/Å. Atoms tagged 0 stayed where the potentials put them, and those tagged 2 moved as one body. The undoped stacks' and crystalline oxides' values were calculated beforehand in our DFT code, with the same PAW files. A threshold shift is the vacuum step of a blank, which is the same stack with a layer of HfO₂, less this stack's. The learned potential is poor for open 4f shells, so it melted La in place of Nd, and only the DFT relaxation tells the two apart. There Nd is trivalent, with its 4f electrons held in the core, so their levels are left out of the gap.", "check_against_measurements": "This method missed its check: for six elements, differences between mean shifts were 0.32 V off, where 0.25 was allowed and predicting no change gives 0.44. That supports a large change's direction, and not its size. The other quantities are unchecked. No measured shift was compared for Nd. Measured with Sr alone, in other stacks: the most negative of five caps of unknown dose (Kirsch et al., Applied Physics Letters, 2008), whose shifts were 0.25 to 0.6 V in size (Sivasubramani et al., VLSI Symposium 2007).", "limits": "There is no silicon channel, gate metal or fixed charge, and the layer was put at the interface by hand. The potentials have no explicit long-range electrostatics. PET-MAD's energies favour large dipoles more than r²SCAN's do, so it probably exaggerates differences between layers. The slab's free faces can set its gap. The melt's height is fixed by an assumed volume for each oxide, which the added thickness mostly repeats.", "note": "This is one small glass. Its step scatters from glass to glass by 0.6 to 1.2 V, depending on the layer, so only the mean of many is a prediction. A state's shares are as our DFT code divides it among the atoms, and another division would give other shares.", "caution": "Some of these results are doubtful; see the notes after them.", "zero_of_the_shifts": "The blank only adds HfO₂ to HfO₂, which should shift nothing, yet its vacuum step lies 0.26 ± 0.05 V from that of the stack with no layer, for an unknown cause. So the zero of these shifts is unsure by about that much, and those from the blank were mostly more negative than the measured ones.", "threshold_shift_of_all_cells_V": {"mean": -0.916, "standard_error": 0.079, "cells": 127, "mean_from_the_stack_with_no_layer": -0.652}, "r2SCAN": {"vacuum_step_hafnia_less_silica_eV": 0.665, "slab_gap_eV": 3.603, "highest_filled_state_shares": {"Si": 0.0, "O": 0.95, "Hf": 0.04, "Sr": 0.0, "Nd": 0.0}, "lowest_empty_state_shares": {"Si": 0.2, "O": 0.71, "Hf": 0.0, "Sr": 0.01, "Nd": 0.09}, "threshold_shift_V": -2.807, "largest_force_left_eV_per_angstrom": 0.807, "dopants": {"Nd": {"effective_coordination_number": 5.11, "oxygen_bond_angstrom": 2.343, "share_of_its_oxygens_on_Si": 0.55, "share_of_its_oxygens_on_Hf": 0.52}, "Sr": {"effective_coordination_number": 4.68, "oxygen_bond_angstrom": 2.509, "share_of_its_oxygens_on_Si": 0.78, "share_of_its_oxygens_on_Hf": 0.33}}, "Si_O_Si_bridges": 39, "oxygens_on_one_Si": 18, "O_O_bonds": 0}, "structure_from_the_learned_potentials": {"cell_angstrom": [10.5, 10.5, 29.0], "elements": "Si Si O O O Si O Si Si O O Si O O Si O O O O O O Si O O Si Si Si Si O O O Si O O O O Si O Si O O O O O Si O O O Si O O Si O Si O O Si O O O Si O Si O O O O O Si O Si O Hf O Hf O O O O O O O O O Hf Hf Hf Hf O O O O O O O Hf Hf Hf O O O O O Hf Hf O O O O Hf O Hf O O O Hf O Hf Hf O Hf O O Hf O O O O Hf Hf Hf O Hf O O O O O Hf O Hf O O O Sr O O O Nd O Nd Nd O Nd O Sr O O O Nd O O Nd", "tags": "1101001110111000010010110100001001100010000000110111110001011111001110111111111111212121212221121122212222212222121221221212122121211121211112221111111111111111111", "positions_angstrom": [[5.486, 4.549, 13.31], [5.767, 7.542, 9.331], [6.332, 1.3, 5.004], [9.913, 10.393, 14.76], [5.314, 8.679, 8.211], [4.929, 1.329, 5.857], [9.604, 1.898, 16.354], [3.588, 10.315, 11.39], [7.837, 1.491, 11.286], [9.841, 3.925, 6.731], [4.473, 9.24, 12.311], [10.157, 7.414, 12.269], [10.094, 4.661, 10.424], [1.359, 10.039, 5.25], [8.41, 9.022, 7.198], [3.289, 8.158, 5.43], [5.456, 6.79, 6.227], [6.149, 3.159, 13.696], [3.045, 9.826, 7.443], [9.927, 9.384, 6.769], [4.495, 6.63, 9.83], [8.284, 3.799, 7.192], [0.814, 6.3, 11.876], [9.158, 2.096, 10.429], [10.483, 0.13, 5.895], [8.684, 6.053, 16.328], [7.74, 1.018, 5.778], [6.879, 6.454, 6.921], [4.402, 2.863, 5.937], [0.426, 1.409, 6.765], [4.456, 8.23, 14.77], [3.821, 6.833, 6.21], [3.861, 0.31, 5.167], [5.631, 0.129, 14.414], [1.656, 0.571, 16.009], [8.003, 7.577, 6.593], [0.567, 2.962, 7.157], [3.082, 6.84, 7.688], [9.576, 3.403, 9.576], [7.867, 2.301, 6.764], [8.279, 9.181, 8.79], [9.19, 0.723, 5.024], [6.716, 6.516, 8.54], [3.444, 5.372, 5.583], [4.472, 10.071, 8.216], [1.948, 3.514, 6.582], [6.456, 2.045, 10.764], [4.202, 10.473, 9.797], [2.856, 9.693, 5.813], [6.5, 5.8, 13.054], [2.034, 9.986, 11.378], [3.393, 5.854, 8.891], [9.392, 8.096, 10.966], [5.315, 9.179, 13.773], [8.104, 3.951, 8.784], [0.556, 2.949, 8.775], [3.469, 4.04, 6.533], [8.348, 1.608, 12.811], [7.447, 10.14, 6.56], [6.66, 8.167, 10.53], [0.24, 1.189, 15.399], [8.933, 6.789, 13.137], [1.124, 4.941, 10.954], [1.92, 3.742, 11.584], [3.98, 4.497, 8.038], [5.157, 0.792, 7.391], [2.088, 5.521, 9.725], [3.798, 1.282, 12.054], [7.43, 6.916, 13.714], [7.414, 4.981, 6.496], [8.117, 8.913, 10.367], [8.117, 10.351, 11.086], [7.648, 4.714, 19.805], [0.437, 0.742, 18.372], [7.732, 9.819, 19.887], [2.393, 8.412, 20.393], [7.695, 3.378, 18.313], [5.922, 3.145, 20.331], [4.639, 0.744, 18.713], [9.426, 8.533, 20.357], [9.443, 3.231, 20.302], [9.34, 0.534, 20.14], [2.401, 9.549, 23.988], [2.933, 5.97, 17.164], [2.399, 2.864, 22.462], [1.102, 5.031, 16.418], [5.898, 8.113, 22.468], [9.463, 7.328, 18.686], [4.149, 6.71, 21.982], [5.899, 9.081, 20.377], [9.4, 9.545, 23.993], [7.648, 9.232, 22.175], [2.398, 1.488, 23.935], [9.374, 5.766, 20.061], [3.887, 8.517, 18.294], [4.151, 0.199, 23.56], [2.326, 7.232, 18.674], [9.351, 1.987, 18.578], [2.399, 6.739, 23.938], [0.649, 9.232, 22.172], [0.652, 6.711, 21.981], [7.822, 8.577, 18.353], [0.649, 3.982, 22.17], [5.899, 2.865, 22.462], [7.65, 0.198, 23.561], [2.397, 4.297, 23.989], [7.647, 6.712, 21.982], [2.338, 3.277, 20.367], [4.148, 1.461, 21.978], [7.65, 5.448, 23.561], [0.652, 1.46, 21.977], [9.399, 2.864, 22.462], [2.532, 5.729, 19.956], [5.9, 4.293, 23.992], [0.725, 8.558, 18.377], [4.149, 5.448, 23.563], [7.65, 1.46, 21.978], [4.338, 4.528, 16.513], [0.65, 5.448, 23.56], [9.4, 6.735, 23.935], [0.609, 10.004, 19.956], [4.15, 3.983, 22.174], [2.378, 0.405, 20.03], [9.399, 8.114, 22.466], [0.775, 1.92, 14.029], [4.152, 9.235, 22.171], [9.399, 1.484, 23.931], [4.232, 3.661, 18.435], [2.4, 8.115, 22.465], [4.024, 9.745, 19.937], [0.65, 0.199, 23.558], [5.466, 2.654, 16.445], [4.248, 4.662, 20.164], [2.447, 3.558, 16.132], [5.899, 9.542, 23.996], [0.504, 3.458, 18.252], [9.4, 4.295, 23.99], [5.909, 5.696, 19.876], [5.928, 2.251, 18.407], [9.583, 7.423, 16.526], [0.659, 4.545, 19.926], [5.9, 1.483, 23.93], [7.65, 3.983, 22.172], [5.896, 6.734, 23.937], [3.358, 1.924, 14.39], [5.596, 5.856, 17.064], [7.5, 6.573, 15.313], [4.407, 4.915, 14.496], [7.357, 1.711, 14.896], [0.423, 8.529, 13.132], [0.768, 8.638, 15.561], [2.402, 1.898, 18.184], [9.61, 4.845, 15.866], [0.118, 0.407, 12.411], [6.781, 8.396, 13.532], [3.066, 6.644, 13.279], [0.617, 5.999, 18.252], [1.406, 6.429, 15.05], [7.45, 0.842, 18.476], [5.809, 7.92, 17.026], [4.594, 4.551, 11.966], [8.115, 5.932, 17.861], [4.317, 2.889, 10.576]]}, "structure_after_r2SCAN": {"cell_angstrom": [10.5, 10.5, 29.0], "elements": "Si Si O O O Si O Si Si O O Si O O Si O O O O O O Si O O Si Si Si Si O O O Si O O O O Si O Si O O O O O Si O O O Si O O Si O Si O O Si O O O Si O Si O O O O O Si O Si O Hf O Hf O O O O O O O O O Hf Hf Hf Hf O O O O O O O Hf Hf Hf O O O O O Hf Hf O O O O Hf O Hf O O O Hf O Hf Hf O Hf O O Hf O O O O Hf Hf Hf O Hf O O O O O Hf O Hf O O O Sr O O O Nd O Nd Nd O Nd O Sr O O O Nd O O Nd", "tags": "1101001110111000010010110100001001100010000000110111110001011111001110111111111111212121212221121122212222212222121221221212122121211121211112221111111111111111111", "positions_angstrom": [[5.451, 4.704, 13.002], [5.772, 7.55, 9.338], [6.332, 1.3, 5.004], [9.72, 10.518, 14.686], [5.314, 8.679, 8.211], [4.929, 1.329, 5.857], [9.399, 2.104, 16.172], [3.591, 10.442, 11.426], [7.899, 1.447, 11.168], [9.841, 3.925, 6.731], [4.481, 9.371, 12.322], [10.056, 7.406, 12.226], [10.091, 4.721, 10.382], [1.359, 10.039, 5.25], [8.41, 9.022, 7.198], [3.289, 8.158, 5.43], [5.456, 6.79, 6.227], [6.517, 3.672, 13.576], [3.045, 9.826, 7.443], [9.927, 9.384, 6.769], [4.48, 6.673, 9.823], [8.284, 3.799, 7.192], [0.812, 6.413, 11.857], [9.223, 2.091, 10.376], [10.483, 0.13, 5.895], [8.588, 6.243, 16.082], [7.74, 1.018, 5.778], [6.879, 6.454, 6.921], [4.402, 2.863, 5.937], [0.426, 1.409, 6.765], [4.759, 8.391, 14.76], [3.821, 6.833, 6.21], [3.861, 0.31, 5.167], [5.861, 0.308, 14.251], [1.435, 0.785, 15.844], [8.003, 7.577, 6.593], [0.567, 2.962, 7.157], [3.082, 6.84, 7.688], [9.6, 3.429, 9.576], [7.867, 2.301, 6.764], [8.279, 9.181, 8.79], [9.19, 0.723, 5.024], [6.716, 6.516, 8.54], [3.444, 5.372, 5.583], [4.472, 10.071, 8.216], [1.948, 3.514, 6.582], [6.589, 1.817, 10.389], [4.142, 10.489, 9.765], [2.856, 9.693, 5.813], [6.097, 6.208, 12.801], [2.024, 10.196, 11.558], [3.389, 5.865, 8.915], [9.426, 8.048, 10.84], [5.503, 9.37, 13.696], [8.104, 3.951, 8.784], [0.556, 2.949, 8.775], [3.469, 4.04, 6.533], [8.256, 1.672, 12.69], [7.447, 10.14, 6.56], [6.662, 8.201, 10.512], [0.025, 1.365, 15.242], [8.765, 6.663, 12.863], [1.089, 5.047, 10.98], [1.802, 3.882, 11.727], [3.98, 4.497, 8.038], [5.157, 0.792, 7.391], [2.08, 5.512, 9.722], [3.931, 1.454, 11.863], [7.303, 7.044, 13.469], [7.414, 4.981, 6.496], [8.14, 8.888, 10.353], [8.284, 10.316, 11.078], [7.488, 4.943, 19.52], [0.308, 0.968, 18.154], [7.638, 10.022, 19.661], [2.278, 8.643, 20.117], [7.588, 3.578, 18.079], [5.808, 3.408, 20.063], [4.508, 0.93, 18.412], [9.344, 8.746, 20.095], [9.36, 3.445, 20.046], [9.24, 0.735, 19.94], [2.295, 9.81, 23.72], [2.943, 5.997, 17.104], [2.293, 3.125, 22.194], [1.056, 5.236, 16.286], [5.793, 8.374, 22.2], [9.355, 7.531, 18.457], [4.044, 6.971, 21.714], [5.793, 9.305, 20.119], [9.295, 9.806, 23.725], [7.543, 9.493, 21.907], [2.293, 1.749, 23.667], [9.229, 5.967, 19.797], [3.843, 8.637, 18.052], [4.045, 0.46, 23.292], [2.254, 7.401, 18.454], [9.219, 2.185, 18.383], [2.294, 7.0, 23.67], [0.544, 9.493, 21.904], [0.546, 6.972, 21.713], [7.702, 8.763, 18.134], [0.543, 4.243, 21.902], [5.794, 3.126, 22.194], [7.545, 0.459, 23.293], [2.291, 4.558, 23.721], [7.542, 6.973, 21.714], [2.246, 3.488, 20.084], [4.043, 1.722, 21.71], [7.544, 5.709, 23.293], [0.546, 1.721, 21.709], [9.294, 3.125, 22.194], [2.408, 5.954, 19.796], [5.795, 4.554, 23.724], [0.64, 8.766, 18.09], [4.043, 5.709, 23.295], [7.545, 1.721, 21.71], [4.269, 4.542, 16.185], [0.544, 5.709, 23.292], [9.294, 6.996, 23.667], [0.522, 10.224, 19.704], [4.044, 4.244, 21.906], [2.29, 0.62, 19.736], [9.294, 8.375, 22.198], [0.412, 2.062, 13.813], [4.047, 9.496, 21.903], [9.294, 1.745, 23.663], [4.105, 3.753, 18.134], [2.295, 8.376, 22.197], [3.926, 9.939, 19.642], [0.545, 0.46, 23.29], [5.471, 2.807, 16.21], [4.091, 4.818, 19.836], [2.287, 3.727, 15.833], [5.793, 9.803, 23.728], [0.455, 3.689, 17.984], [9.294, 4.556, 23.722], [5.725, 5.929, 19.448], [5.815, 2.424, 18.166], [9.42, 7.641, 16.312], [0.558, 4.748, 19.681], [5.795, 1.744, 23.662], [7.544, 4.244, 21.904], [5.791, 6.995, 23.669], [2.716, 2.766, 13.583], [5.575, 5.814, 16.539], [7.414, 6.695, 15.047], [4.176, 4.882, 14.06], [7.291, 1.966, 14.774], [0.168, 8.564, 13.144], [0.614, 8.911, 15.589], [2.28, 2.074, 17.882], [9.595, 5.087, 15.659], [-0.118, 0.298, 12.428], [6.926, 8.604, 13.266], [3.129, 7.075, 13.365], [0.524, 6.232, 18.061], [1.453, 6.789, 15.068], [7.348, 1.044, 18.29], [5.78, 7.882, 16.954], [4.797, 4.332, 11.563], [7.96, 6.15, 17.6], [4.612, 2.71, 10.185]]}, "notes_on_the_results": {"known_limit": "Where our DFT code holds a lanthanide's 4f shell in the core, it uses pslibrary's PAW files with an added f projector. That projector was set by agreement with VASP, so a repeat in VASP isn't wholly independent. "}, "run_times": ["melt and quench of 2 cells with the learned potential PET-MAD, 64 runs (163 atoms): 2,033 to 6,012 s each on 4 vCPUs (AMD EPYC, Intel Xeon).", "r²SCAN relaxation in our DFT code, 127 runs (163 atoms): 137 to 803 s each on 16 vCPUs (AMD EPYC, Intel Xeon).", "HSE06 single point in our DFT code, 4 runs (163 atoms): 498 to 912 s each on 16 vCPUs (AMD EPYC, Intel Xeon)."]}